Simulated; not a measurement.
{"formula": "Ba2WO5", "space_group": "Pnma", "property": "surface energy and band edges", "of": {"face": "(1 0 0)", "termination": "BaO2 (out of BaWO2), with O at 0.36 Å, W (out of BaWO2) at 1.08 Å and BaO at 2.22 Å beneath it as cut"}, "method": {"name": "r²SCAN on a slab, with HSE06 for the band edges that are marked so", "program": "dft", "known_error": "In our tests on ten faces, ionisation energies were on average 0.4 eV off in HSE06 and 0.8 in r²SCAN, and up to 1.1 and 1.7 too low (MgO), and seven faces' affinities 0.3 and 0.4 eV off on average, and up to 0.9 and 1.2; the surface energy is untested."}, "notes": ["The cut isn't flat, but goes round some atoms.", "The cut breaks 24.2 Ba–O (2.71 to 2.99 Å) bonds per nm², for the two new faces together.", "The slab is bare and stoichiometric. A learned potential (PET-OMat) chose its cut and starting positions, from which r²SCAN relaxed it, with its middle held. A reconstruction may have been missed.", "The values leave out spin–orbit coupling.", "The remaining notes are on the crystal's structure and ground state.", "In a wide-gap oxide of Ti, V, Nb, Ta, Mo or W, the gap in r²SCAN is typically 0 to 15% below the measured edge of absorption, by our tests."], "structure": {"cell": {"a": 7.422, "b": 5.736, "c": 11.533}, "sites": [["Ba", "4c", 0.0218, 0.25, 0.2143], ["Ba", "4c", 0.3229, 0.25, 0.9158], ["W", "4c", 0.322, 0.25, 0.5657], ["O", "4a", 0, 0, 0], ["O", "4c", 0.2251, 0.25, 0.4092], ["O", "4c", 0.4734, 0.25, 0.6947], ["O", "8d", 0.1768, 0.0103, 0.6143]], "relaxed_in": "r²SCAN", "starting_structure": "a calculated one from the Materials Project", "slab": {"atoms": 96, "thickness_A": 22.3, "surface_cell": {"a": 5.74, "b": 11.53, "gamma": 90.0}}}, "values": {"surface_energy_J_per_m2": 0.6, "ionisation_energy_eV": 5.08, "electron_affinity_eV": 1.83, "ionisation_energy_hse06_eV": 5.85, "electron_affinity_hse06_eV": 1.57, "gap_at_face_eV": 3.25, "tensile_surface_stress_averaged_over_directions_N_per_m": 0.4, "outer_atoms_move_out_from_slab_middle_A": {"O": -0.1, "Ba": -0.14}}, "ground_state": {"method": "r²SCAN", "program": "dft", "energy_above_hull_meV_per_atom": 0, "magnetic_order": "none"}, "run_times": {"this_property": ["The learned potential PET-OMat, first guess at the structure, which DFT may not use (32 atoms): 11 s on 4 vCPUs (AMD EPYC).", "The learned potential PET-OMat, screening and relaxations of candidate slabs, 3 runs (at most 128 atoms): from 2.8 min (1 face) to 10 min (13 faces) on 16 vCPUs (Intel Xeon), summing to 16 min.", "r²SCAN relaxation in a fixed cell, 6 runs (cell with vacuum): from 77 s (32 atoms, 9 k-points, 6 steps) to 14 min (96 atoms, 6 k-points, 9 steps) on 16 vCPUs (AMD EPYC), summing to 41 min.", "r²SCAN single point, 5 runs (32 atoms): from 29 s (36 k-points) to 66 s (12 k-points, cell with vacuum) on 4 vCPUs (AMD EPYC), summing to 3.4 min.", "r²SCAN single point, 7 runs (cell with vacuum): from 25 s (64 atoms, 3 k-points) to 3.0 min (96 atoms, 8 k-points) on 16 vCPUs (AMD EPYC), summing to 9.6 min.", "r²SCAN single point with band energies, 3 runs (cell with vacuum): from 3.7 min (64 atoms, 12 k-points, bands at 22 k-points) to 9.6 min (96 atoms, 8 k-points, bands at 18 k-points) on 16 vCPUs (AMD EPYC), summing to 19 min.", "r²SCAN single point with band energies (32 atoms, 18 k-points, bands at 1 k-point): 23 s on 4 vCPUs (AMD EPYC).", "HSE06 single point with band energies (32 atoms, 18 k-points, bands at 3 k-points): 2.5 min on 16 vCPUs (AMD EPYC).", "HSE06 single point, 3 runs (cell with vacuum): from 4.0 min (32 atoms, 6 k-points) to 41 min (64 atoms, 3 k-points) on 16 vCPUs (AMD EPYC), summing to 78 min.", "Together these used 45 vCPU-hours.", "These runs were for 3 cuts of its faces together."]}}